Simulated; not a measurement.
{"formula": "BeSO4", "space_group": "I-4", "property": "relaxed structure and ground state", "method": {"name": "PBEsol", "program": "dft", "in_general": "The crystal is relaxed with density functional theory in a plane-wave PAW code, using PBEsol, a GGA functional, with spin. DFT starts from a learned potential's guess (PET-MAD or PET-OMat) where that lies near the starting structure, and from the starting structure too where the guess goes far. A few collinear magnetic orders are tried wherever a moment survives, and the relaxation keeps the starting symmetry unless such an order lowers it. All this is at 0 K, for perfectly ordered crystals, without zero-point energy, spin–orbit coupling, a Hubbard U or long-range dispersion forces."}, "values": {"volume_Å3_per_atom": 11.88, "density_g_per_cm3": 2.45, "formation_energy_eV_per_atom": -1.923, "band_gap_eV": 7.0, "least_direct_gap_eV": 7.17, "magnetic_order": "none"}, "structure": {"cell": {"a": 4.536, "c": 6.926}, "sites": [["Be", "2a", 0, 0, 0], ["S", "2c", 0, 0.5, 0.25], ["O", "8g", 0.1339, 0.2657, 0.1297]], "relaxed_in": "PBEsol", "starting_structure": "a measured one from the Crystallography Open Database", "before_relaxation": {"space_group": "I-4", "cell": {"a": 4.49, "c": 6.9}, "sites": [["Be", "2a", 0, 0, 0], ["S", "2c", 0, 0.5, 0.25], ["O", "8g", 0.128, 0.266, 0.12]]}}, "measured": ["Measured at an unlisted temperature: a = 4.490 Å and c = 6.900 Å (Tschermaks Mineralogische und Petrographische Mitteilungen 5, 227, 1955; COD 1528540). The relaxed volume is 2.4% larger. In the measured cell, the relaxed fractional coordinates put every atom within 0.08 Å of its measured place."], "notes_on_the_results": {"notes": ["Relaxed BeSO₄: space group I-4, 6 atoms in the primitive cell, 11.88 Å³ per atom, 2.45 g/cm³", "Neighbours: Be has 4 O at 1.62 Å [BeO₄ tetrahedron]. S has 4 O at 1.48 Å. O has 1 S at 1.48 Å and 1 Be at 1.62 Å.", "Formation energy: −1.923 eV per atom, from hcp Be (space group P6_3/mmc), orthorhombic S₈ (space group Fddd) and O₂ molecules.", "Magnetism: no moments survive from a start with parallel spins.", "Band gap (PBEsol): 7.00 eV, indirect, from the zone-boundary point k = (0.5, 0, 0.5) to Γ. The least direct gap is 7.17 eV, at Γ. Here k is in the reciprocal axes of the conventional cell."]}, "run_times": {"this_calculation": ["PBEsol single point, 2 runs (6 atoms): 4 s (5×5×5 k-mesh, spin-polarised) and 4 s (8×8×8 k-mesh) on 4 vCPUs (AMD EPYC).", "PBEsol relaxation (6 atoms, 5×5×5 k-mesh, 7 steps): 4 s on 4 vCPUs (AMD EPYC).", "PBEsol single point with band energies, 2 runs (6 atoms, 5×5×5 k-mesh): 3 s (bands at 25 k-points) and 5 s (bands at 128 k-points) on 4 vCPUs (AMD EPYC).", "Together these used 80 vCPU-seconds."]}}